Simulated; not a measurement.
{"formula": "Gd3Ga5O12", "space_group": "Ia-3d", "property": "a calculation that gave no result", "of": {"calculation": "a slab", "settings": {"faces": 3, "most_electrons": 3000, "hybrid_electrons": 1650, "states": true, "thickness": 12, "hybrid": true}, "face": "(1 1 0)", "cut": "2 of 2"}, "method": {"name": "a slab, for the crystal as relaxed in r²SCAN", "program": "dft"}, "notes": ["The remaining notes are on the crystal's structure and ground state.", "The gap in r²SCAN is typically 20 to 30% too narrow, by our tests.", "r²SCAN can choose the wrong magnetic order, or give one to a crystal that really has none."], "caution": "The crystal's structure or ground state is in some doubt; see the notes after the results.", "structure": {"cell": {"a": 12.376}, "sites": [["Gd", "24c", 0.125, 0, 0.25], ["Ga", "16a", 0, 0, 0], ["Ga", "24d", 0.375, 0, 0.25], ["O", "96h", 0.0286, 0.0539, 0.6493]], "relaxed_in": "r²SCAN", "starting_structure": "a measured one from the Crystallography Open Database"}, "ground_state": {"method": "r²SCAN", "program": "dft", "energy_above_hull_meV_per_atom": 0, "magnetic_order": "antiferromagnetic", "kind_of_order_is_decided_in_this_method": false}, "notes_on_the_results": {"notes": ["The slab of (1 1 0) gave no values. A run needed more time or memory than it was given.", "The remaining notes are on the crystal's structure and ground state.", "The magnetic order is undecided, since the lowest states are too close to rank with confidence.", "The gap depends on the order: in r²SCAN and on the same k-points, another state, with a net moment of 7.0 μB per formula unit, has a gap that is 0.07 eV narrower."]}, "run_times": {"this_calculation": ["The learned potential PET-OMat, first guess at the structure, which DFT may not use (80 atoms): 16 s on 4 vCPUs (Intel Xeon).", "The learned potential PET-OMat, screening and relaxations of candidate slabs, 4 runs: from 10 s (at most 96 atoms) to 7.2 min (at most 200 atoms, 2 faces) on 16 vCPUs, summing to 13 min.", "r²SCAN single point, 3 runs (240 atoms, 4 k-points, spin-polarised, cell with vacuum): 8.6 to 11 min each on 16 vCPUs (AMD EPYC), summing to 28 min.", "r²SCAN single point, 2 runs (spin-polarised): 15 min (80 atoms, 275 k-points) and 16 min (240 atoms, 25 k-points, cell with vacuum) on 32 vCPUs.", "r²SCAN single point, 2 runs (80 atoms, spin-polarised): 2.6 min (16 k-points) and 2.7 min (12 k-points) on 4 vCPUs (Intel Xeon 6975P-C).", "r²SCAN single point, out of memory, 2 runs (240 atoms, 36 k-points, spin-polarised, cell with vacuum): 15 to 18 s each on 16 vCPUs (AMD EPYC).", "r²SCAN single point with band energies (80 atoms, 2×2×2 k-mesh, bands at 1 k-point, spin-polarised): 27 s on 16 vCPUs (AMD EPYC).", "HSE06 single point with band energies (80 atoms, 2×2×2 k-mesh, bands at 1 k-point, spin-polarised): 2.9 min on 32 vCPUs (AMD EPYC).", "Together these used 30 vCPU-hours."]}}